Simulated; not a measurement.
{"formula": "Na2GeBr4", "space_group": "Pbam", "property": "refractive index and optical absorption", "method": {"name": "r²SCAN+rVV10 by independent particles, moved to HSE06's gap, without excitons, local fields, phonons or spin–orbit coupling", "program": "dft", "known_error": "In our tests on 54 crystals with direct gaps over 1.2 eV, it missed the refractive index measured below the gap by 3% on average, while Abbe numbers were about a quarter too high, and absorption near the edge was often only half the measured."}, "notes": ["The onsets share the error of HSE06's gap. In our tests on 31 oxides and halides of Zn, Cd, Ga, In, Ge, Sn or Sb, HSE06's gap was nearly always narrower than the measured one, by 0.55 eV on average.", "Coordinates of k are in the reciprocal axes of the conventional cell.", "The remaining notes are on the crystal's structure and ground state.", "The gap of a halide in r²SCAN+rVV10 is typically 25 to 35% too narrow, by our tests."], "values": {"refractive_index_at_long_wavelengths": 2.04, "electronic_permittivity": 4.18, "refractive_index_at_589_nm": 2.14, "refractive_index_at_589_nm_by_polarisation": {"along a": 2.12, "along b": 2.13, "along c": 2.15}, "birefringence_at_long_wavelengths": 0.023, "birefringence_at_589_nm": 0.03, "abbe_number": 15, "onset_of_direct_absorption_at_1_per_μm_eV": 3.7, "onset_above_band_gap_eV": 0.26, "onset_of_direct_absorption_at_10_per_μm_eV": 4.2, "direct_absorption_at_589_nm_per_μm": 0, "efficiency_of_an_ideal_solar_cell_0.5_μm_thick_by_direct_absorption_percent": 0.5}, "structure": {"cell": {"a": 7.448, "b": 12.662, "c": 4.083}, "sites": [["Na", "4g", 0.0985, 0.3175, 0], ["Ge", "2b", 0, 0, 0.5], ["Br", "4g", 0.253, 0.041, 0], ["Br", "4h", 0.1178, 0.7909, 0.5]], "relaxed_in": "r²SCAN+rVV10", "starting_structure": "a calculated one, made by putting other elements into a structure from the Materials Project or the Crystallography Open Database and relaxing it with the learned potential PET-OMat"}, "ground_state": {"method": "r²SCAN+rVV10", "program": "dft", "energy_above_hull_meV_per_atom": 23, "magnetic_order": "none"}, "notes_on_the_results": {"notes": ["Every transition is moved up by 0.56 eV, which makes the least direct gap 3.70 eV, as in HSE06. The band gap in HSE06 is 3.44 eV, and without phonons nothing is absorbed between the two.", "The transition across r²SCAN+rVV10's least direct gap, at the zone-boundary point k = (0.5, 0.5, 0), is allowed: its Kane energy 2|p|²/m is 1.30 eV, as a mean over polarisations (2.5 along a, 1.4 along b and 0.00 along c). Several states lie at each end, and the Kane energy is summed over those at one end.", "Some polarisation reaches 1 per μm at 3.70 eV, and at 4.14 eV all of them do, a spread of 0.45 eV. By axis, it is first reached at 3.70 eV along a, 3.70 eV along b and 4.14 eV along c.", "Up to 11 eV, the mean ε₂, smoothed by 0.1 eV, has peaks of 6.5 at 5.2 eV, 7.0 at 6.2 eV and 4.1 at 9.2 eV."]}, "run_times": {"this_property": ["HSE06 single point with band energies (14 atoms, 30 k-points, bands at 7 k-points): 28 s on 16 vCPUs (Intel Xeon).", "r²SCAN+rVV10 single point with independent-particle optics (14 atoms, 48 k-points, 24-point k-mesh for the optics, 129 bands, k·p interpolation between the k-points): 88 s on 4 vCPUs (Intel Xeon).", "r²SCAN+rVV10 single point with independent-particle optics (14 atoms, 48 k-points, 1 k-point for the optics, 30 empty bands): 33 s on 4 vCPUs (Intel Xeon).", "Together these used 16 vCPU-minutes."]}}